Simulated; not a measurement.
{"formula": "Cd4OS3", "space_group": "Pmn2_1", "property": "point defect", "of": {"defect": "F on O's site"}, "method": {"name": "DD-RSH-CAM supercell at one k-point, with the atoms held where r²SCAN left them after a search in PBEsol, and corrected for its size", "program": "VASP 6.6.1, with our DFT code for the band gap and the permittivities, and pydefect 0.10.1 for the correction", "known_error": "Seventeen donors' levels were 0.19 eV from measured ones on average, but the six deeper than 0.1 eV were 0.4 off and the worst 1.7."}, "notes": ["Charges from +1 to −1 were calculated, in a supercell of 48 atoms whose images lie 9.5 Å apart. There, at one mean-value k-point, away from Γ, VASP relaxed twelve defect structures with PBEsol, and then, with r²SCAN, the best at each charge that the defect held. A relaxation stops, often at its first step in the second functional, once it is predicted to gain under 4 meV more in the first or 8 meV in the second, and that gain is counted. One that runs out of steps may have up to 50 meV left. The size correction (after Kumagai and Oba) uses a static permittivity of 9.5 to 10.3 by axis.", "Only the nearest neighbours are listed, so longer bonds may be left out.", "The remaining notes are on the crystal's structure and ground state.", "The gap of an oxide of Zn, Cd, In or tetravalent Sn in r²SCAN is often half the real one."], "caution": "Some of these results are doubtful; see the notes after them.", "values": {"host_band_gap_eV": 2.34, "stable_charges": [1, 0], "transition_levels": [{"charges": "+1/0", "above_valence_band_eV": 2.31, "below_conduction_band_eV": 0.02, "kind": "shallow donor"}]}, "structure": {"cell": {"a": 8.03, "b": 6.96, "c": 6.507}, "sites": [["Cd", "2a", 0, 0.1262, 0], ["Cd", "2a", 0, 0.8214, 0.4485], ["Cd", "4b", 0.2285, 0.6793, 0.0023], ["O", "2a", 0, 0.8263, 0.1096], ["S", "2a", 0, 0.1543, 0.6091], ["S", "4b", 0.2465, 0.3294, 0.1117]], "relaxed_in": "r²SCAN", "starting_structure": "a calculated one from the Alexandria database"}, "ground_state": {"method": "r²SCAN", "program": "our DFT code", "energy_above_hull_meV_per_atom": 37, "magnetic_order": "none"}, "notes_on_the_results": {"notes": ["VASP then ran DD-RSH-CAM on three of the defect's structures and on the perfect cell, with the atoms held. Those are the states that were stable in r²SCAN or might become so, and the hybrid hasn't tested any other charge. The valence-band top is the perfect cell's highest level, moved by r²SCAN's step from its k-point to the true top, and the gap of 2.3 eV is DD-RSH-CAM's by our DFT code. DD-RSH-CAM's share of exact exchange falls from 100% at short range to 18% at long range, which is the inverse of the crystal's electronic permittivity, and is half way between at 0.4 Å.", "As the Fermi level rises through the gap, the defect's charge goes from +1 to 0. (+1/0) is shallow: no deeper state of its electron was found, and a hydrogen-like model with a calculated band mass of 0.15 free-electron masses binds it by roughly 0.022 eV. No negative state was found to be stable in the gap.", "Counting from the valence-band top, the study from r²SCAN's energies, in HSE06's gap of 1.8 eV, has (+1/0) shallow, about 0.022 eV from the conduction-band bottom by a hydrogen-like model.", "At a charge of +1, it has 4 Cd at 2.42 to 2.47 Å, where O had 4 Cd at 2.21 Å.", "A shallow level's depth isn't the hybrid's own, since the model takes its mass and permittivity from the study in r²SCAN. In our tests on nine oxides of Zn, Cd or main-group metals, DD-RSH-CAM's gap was always wider than the measured one, by 0.7 eV on average. So this gap may be too wide, and levels may lie nearer one edge or both than is given."]}, "run_times": {"this_property": ["Our DFT code, r²SCAN DFPT permittivity and Born charges with their ground state (16 atoms, 72 k-points, 336-point k-mesh for the density and further k-points of its own for the field's response): 5.5 min on 16 vCPUs (AMD EPYC).", "Our DFT code, RPA@r²SCAN dielectric matrix at one q-point with its ground state (16 atoms, 2 k-points, 1,517 empty bands, 150 eV screening cutoff): 46 s on 16 vCPUs (AMD EPYC).", "Our DFT code, DD-RSH-CAM single point (16 atoms, 54 k-points): 4.8 min on 16 vCPUs (AMD EPYC).", "Our DFT code, r²SCAN single point (16 atoms, 36 k-points): 18 s on 4 vCPUs (AMD EPYC).", "Our DFT code, HSE06 single point (16 atoms, 54 k-points): 3.5 min on 16 vCPUs (AMD EPYC).", "Our DFT code, r²SCAN single point with band energies (16 atoms, 54 k-points, bands at 4 k-points): 21 s on 4 vCPUs (AMD EPYC).", "Our DFT code, r²SCAN DFPT Γ-point phonons, permittivity and Born charges with their ground state (16 atoms, 72 k-points, 336-point k-mesh for the density and further k-points of its own for the field's response): 6.7 min on 16 vCPUs (AMD EPYC).", "pydefect, finite-size charge corrections, 13 runs: 2 to 3 s each on 4 vCPUs (AMD EPYC), summing to 35 s.", "Its runs, timed or not, include those on the perfect crystal, and the semilocal search for the defect's structures."]}}